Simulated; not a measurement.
{"molecule": "WCl2Br", "what": "The cross section and rate for the ionisation of bromodichlorotungsten by electrons, with its polarisability, in the gas", "formula": "BrCl2W", "about": "Each species is calculated as one molecule in vacuum, in its lowest form found. Molecules are chosen to fill series, and some have never been made.", "series": ["The ions of MCl2Br, in the gas", "The ions of WCl2X, in the gas", "The ions of WClₙBr, in the gas", "The ions of WCl₃₋ₙBrₙ, in the gas", "The ions of WCl2Brₙ, in the gas"], "method": {"structure": "The lowest form found of the neutral, a quartet, from starts that the learned potential OrbMol-v2 proposed. It was relaxed in ωB97X-D3(BJ), in PySCF.", "cross_section": "The binary-encounter-Bethe (BEB) model of Kim and Rudd (Phys. Rev. A 50, 3954), a formula with no fitted constant, on the binding and kinetic energies of Hartree–Fock orbitals from PySCF 2.15.1. Those are in def2-TZVP. The level with the largest share (87%) of the orbital that ωB97X-D3(BJ)'s ion lacks is moved to ωB97M-V's vertical ionisation energy, as is any that lies above that, and the others keep Hartree–Fock's energies, which are often too deep. The rates depend strongly on those levels, so they're rougher than the peak. It's the total over all the ions that a collision gives, but leaves out excitation followed by autoionisation. Orbitals of like energies are listed together. Atoms beyond Ne have that basis uncontracted, and SBKJC core potentials, after Huo and Kim (Chem. Phys. Lett. 319, 576). Ionisation from those cores is left out.", "on_G₀W₀'s_levels": "The same sum, on ωB97X-D3(BJ)'s orbitals in that basis, with their binding energies from PySCF's G₀W₀ (density-fitted, by analytic continuation), and with no level moved. Each estimates a band of the photoelectron spectrum, without spin–orbit coupling, though beyond about 20 eV a real band often breaks up into satellites. Levels that DFT puts deeper than 40 eV only keep DFT's energies, and are marked so. A level's make-up is Löwdin's, in the free atoms' orbitals. Each spin has levels of its own, which only roughly stand for the ion's multiplets.", "dipole_and_polarisability": "ωB97M-V without its VV10 term, in PySCF, with all electrons in x2c-TZVPPall and diffuse functions. The polarisability is the electronic part alone, from the dipole in small static fields."}, "checks_against_measurements": ["On 1 measured peak cross section of a transition metal's compound, BEB on Hartree–Fock's levels is off by 0.30 Å² (2.0%), but that is too few to judge. BEB on G₀W₀'s levels is off by 9.7%.", "The rates, and the cross sections away from the peak, aren't checked.", "On 23 measured first photoelectron bands of transition metals' compounds (mostly closed shells), G₀W₀ is off by a mean of 0.25 eV (2.6%) and at most 0.7 eV, which passes the limit of 5% that was set beforehand. Their deeper levels aren't checked.", "On 16 measured polarisabilities (of hydrides, halides, three metallocenes and OsO4), ωB97M-V is off by a mean of 0.31 Å³ (3.6%), which passes the limit of 6% that was set beforehand, as do its trends. It had no case like this one, so this counts as unchecked."], "vertical_ionisation_energy_eV": {"ωB97M-V": 8.44, "PBE0-D3(BJ)": 8.35, "r²SCAN-D4": 8.15, "B2GP-PLYP-D3(BJ)": 8.21, "CCSD(T)": 8.31}, "Hartree–Fock_orbitals_[binding_eV,kinetic_eV,electrons]": [[10.2, 36.9, 1, "moved to the ionisation energy"], [10.5, 42.4, 1], [11.4, 37.2, 1], [12.0, 18.4, 3], [13.2, 22.4, 7], [14.2, 22.9, 2], [14.6, 27.9, 2], [14.9, 28.3, 2], [15.4, 24.7, 2], [28.3, 14.3, 2], [29.8, 15.7, 4], [51.5, 51.5, 1], [53.8, 50.0, 2], [57.4, 49.4, 2], [58.5, 48.8, 1], [94.0, 37.0, 1], [97.2, 36.2, 1]], "BEB_cross_section_Å²": {"10 eV": 0.143, "12 eV": 0.429, "15 eV": 2.01, "20 eV": 5.73, "30 eV": 10.3, "50 eV": 13.7, "70 eV": 14.2, "100 eV": 13.6, "200 eV": 10.6, "500 eV": 6.09, "1000 eV": 3.67}, "its_peak": {"eV": 69, "Å²": 14.2}, "BEB_rate_coefficient_for_Maxwellian_electrons_m³_per_s": {"kT = 2 eV": {"value": 3.5e-16, "with_the_methods'_highest_and_lowest_ionisation_energies": [3.5e-16, 3.8e-16]}, "kT = 3 eV": {"value": 2.9e-15, "with_the_methods'_highest_and_lowest_ionisation_energies": [2.9e-15, 3.1e-15]}, "kT = 5 eV": {"value": 2e-14, "with_the_methods'_highest_and_lowest_ionisation_energies": [2e-14, 2e-14]}, "kT = 10 eV": {"value": 1e-13, "with_the_methods'_highest_and_lowest_ionisation_energies": [1e-13, 1e-13]}}, "on_G₀W₀'s_levels": {"G₀W₀_levels_[binding_eV,kinetic_eV,electrons,make-up]": [[8.5, 42.7, 2, "64% W 5d, 21% Cl 3p"], [9.5, 36.5, 1, "76% W 5d, 22% W 6s"], [11.5, 19.2, 3, "79% Br 4p"], [12.0, 20.7, 1, "64% Br 4p, 24% Cl 3p"], [12.4, 22.6, 6, "77% Cl 3p"], [12.9, 25.1, 1, "65% Cl 3p, 26% W 5d"], [13.2, 23.3, 1, "42% Cl 3p, 33% Br 4p"], [13.2, 26.1, 1, "68% Cl 3p, 31% W 5d"], [13.5, 24.2, 1, "35% Br 4p, 35% Cl 3p"], [13.8, 27.7, 2, "70% Cl 3p, 22% W 5d"], [14.3, 24.6, 2, "72% Cl 3p"], [24.2, 14.6, 2, "89% Br 4s"], [25.1, 15.7, 4, "88% Cl 3s"], [47.9, 51.0, 1, "100% W 5p", "DFT's"], [49.5, 49.9, 2, "98% W 5p", "DFT's"], [51.0, 49.6, 3, "99% W 5p", "DFT's"], [85.7, 37.2, 2, "99% W 5s", "DFT's"]], "BEB_cross_section_Å²": {"10 eV": 0.28, "12 eV": 0.845, "15 eV": 3.28, "20 eV": 7.5, "30 eV": 12.5, "50 eV": 16.0, "70 eV": 16.4, "100 eV": 15.6, "200 eV": 11.9, "500 eV": 6.81, "1000 eV": 4.08}, "its_peak": {"eV": 66, "Å²": 16.5}, "BEB_rate_coefficient_for_Maxwellian_electrons_m³_per_s": {"kT = 2 eV": 5.8e-16, "kT = 3 eV": 4.4e-15, "kT = 5 eV": 2.7e-14, "kT = 10 eV": 1.3e-13}, "agreement": "Its first level, at 8.47 eV, is 2% below ωB97M-V's vertical ionisation energy without its spin–orbit shift. Its peak is 16% above that on Hartree–Fock's levels, and its rate at kT = 3 eV is 49% above theirs."}, "in_ωB97M-V": {"dipole_moment_D": 0.13, "mean_polarisability_Å³": 13.5}, "atoms_in_ωB97X-D3(BJ)_Å": "W 0.000 0.000 0.000; Cl 0.505 -2.186 0.126; Cl -2.038 0.639 -0.700; Br 1.618 1.641 0.626", "run_times": ["ωB97X-D3(BJ) relaxations of a neutral species, with its vibrations, and its single points in four functionals and with spin–orbit coupling, and its ions at that structure, its Hartree–Fock orbitals and its dipole in small fields, in PySCF (4 atoms): 1,579 s on 8 vCPUs (Intel Xeon).", "ωB97X-D3(BJ) single points of a neutral and its cation, with the neutral's Hartree–Fock orbitals and G0W0 levels, in PySCF (4 atoms): 73 s on 4 vCPUs (AMD EPYC)."]}